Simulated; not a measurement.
{"material": "amorphous SiO₂/largely crystalline HfO₂ with an oxide layer of 50% Ga and 50% Nb", "family": "dipole layers between amorphous silica and largely crystalline hafnia", "design": {"dopant": "Ga", "codopant": "Nb", "share": 50}, "added_cations_1e14_per_cm2": {"Ga": 3.63, "Nb": 3.63}, "method": "Learned potentials made this structure. NEP89 quenched the two films, and PET-MAD relaxed them, and then, with every mass set to 25 u, melted the middle of the stack at 5000 K, held it at 3200 K for 4.5 ps, cooled it to 1400 K in 9 ps and then to 100 K, and relaxed it. r²SCAN at 500 eV (PAW, Γ point, dipole correction) then relaxed it for up to 12 steps, towards 0.12 eV/Å. Atoms tagged 0 stayed where the potentials put them, and those tagged 2 moved as one body. The undoped stacks' and crystalline oxides' values were calculated beforehand in the DFT code, with the same PAW files. A threshold shift is the vacuum step of a blank, which is the same stack with a layer of HfO₂, less this stack's.", "check_against_measurements": "This method missed its check: for six elements, differences between mean shifts were 0.32 V off, where 0.25 was allowed and predicting no change gives 0.44. That supports a large change's direction, and not its size. The other quantities are unchecked. No measured shift was compared for Ga. No measured shift was compared for Nb.", "limits": "There is no silicon channel, gate metal or fixed charge, and the layer was put at the interface by hand. The potentials have no explicit long-range electrostatics. PET-MAD's energies favour large dipoles more than r²SCAN's do, so it probably exaggerates differences between layers. The slab's free faces can set its gap. The melt's height is fixed by an assumed volume for each oxide, which the added thickness mostly repeats.", "note": "This is one small glass. Its step scatters from glass to glass by 0.6 to 1.2 V, depending on the layer, so only the mean of many is a prediction. A state's shares are as the DFT code divides it among the atoms, and another division would give other shares.", "zero_of_the_shifts": "The blank only adds HfO₂ to HfO₂, which should shift nothing, yet its vacuum step lies 0.26 ± 0.05 V from that of the stack with no layer, for an unknown cause. So the zero of these shifts is unsure by about that much, and those from the blank were mostly more negative than the measured ones. This layer's mean shift is negative from the blank and positive from the stack with no layer, so the calculation doesn't show which way it moves a threshold.", "threshold_shift_of_all_cells_V": {"mean": -0.053, "standard_error": 0.07, "cells": 127, "mean_from_the_stack_with_no_layer": 0.209}, "r2SCAN": {"vacuum_step_hafnia_less_silica_eV": -1.281, "slab_gap_eV": 3.194, "highest_filled_state_shares": {"Si": 0.0, "O": 0.96, "Hf": 0.04, "Nb": 0.0, "Ga": 0.0}, "lowest_empty_state_shares": {"Si": 0.01, "O": 0.32, "Hf": 0.01, "Nb": 0.64, "Ga": 0.02}, "threshold_shift_V": -0.335, "largest_force_left_eV_per_angstrom": 0.048, "dopants": {"Ga": {"effective_coordination_number": 4.06, "oxygen_bond_angstrom": 1.847, "share_of_its_oxygens_on_Si": 0.21, "share_of_its_oxygens_on_Hf": 0.43}, "Nb": {"effective_coordination_number": 4.86, "oxygen_bond_angstrom": 1.932, "share_of_its_oxygens_on_Si": 0.24, "share_of_its_oxygens_on_Hf": 0.41}}, "Si_O_Si_bridges": 44, "oxygens_on_one_Si": 8, "O_O_bonds": 0}, "structure_from_the_learned_potentials": {"cell_angstrom": [10.5, 10.5, 29.0], "elements": "Si O Si O O O O O O Si O O O O Si Si O Si O Si O O O O Si O Si Si O O Si O O Si Si Si O O O Si O Si O O O Si Si Si Si O O O O O O O O O O O Si Si O O Si O O Si O O O O Hf O O O O O O O O O O O Hf Hf Hf O Hf O O O O O Hf Hf O O Hf O Hf O O O Hf O O O O Hf Hf O O Hf O O O O Hf Hf O O Hf Hf O O Hf O O Hf O O O Hf Hf O O O Hf O Hf O Hf O Nb O O O Ga O O O O Nb O O Ga O O O Nb Ga Ga O O O Nb O", "tags": "111010101100101011100001100001100000100110101101111001101110001000011100111121222112111212221112212122221211222122212111211211122111122112212222111111111111111111111111", "positions_angstrom": [[5.487, 10.076, 10.955], [0.0, 0.862, 10.201], [2.835, 9.214, 11.61], [9.895, 1.526, 6.146], [2.994, 2.926, 13.017], [2.95, 8.216, 5.424], [3.164, 8.273, 12.889], [3.954, 6.67, 8.848], [7.918, 3.538, 14.276], [0.172, 0.397, 11.748], [7.539, 0.433, 5.377], [5.524, 9.154, 5.349], [2.846, 8.6, 10.089], [8.316, 4.594, 7.789], [8.088, 9.372, 11.465], [4.426, 3.384, 8.672], [1.406, 9.893, 11.867], [7.215, 4.452, 8.985], [1.784, 2.651, 10.554], [0.412, 2.685, 6.689], [1.203, 8.597, 7.335], [1.874, 0.763, 8.313], [1.94, 2.366, 6.272], [7.224, 5.805, 9.903], [8.14, 6.199, 11.182], [10.326, 4.081, 6.124], [7.068, 9.426, 5.819], [8.041, 10.284, 8.418], [0.317, 2.795, 8.318], [7.975, 9.882, 9.948], [1.566, 2.91, 12.173], [9.375, 7.399, 7.369], [2.1, 6.208, 6.918], [9.219, 7.242, 5.752], [4.06, 9.236, 6.078], [2.875, 1.327, 7.123], [4.236, 4.945, 16.129], [3.12, 4.274, 8.343], [8.546, 5.795, 5.427], [7.178, 4.946, 13.98], [6.636, 9.76, 12.073], [1.636, 7.568, 6.145], [8.255, 7.78, 11.518], [5.764, 4.244, 8.318], [7.331, 3.18, 10.025], [6.07, 2.368, 10.699], [8.265, 1.59, 6.254], [4.124, 8.256, 9.106], [0.417, 6.664, 10.413], [4.66, 3.073, 10.248], [6.188, 2.21, 12.266], [0.289, 7.352, 5.219], [3.415, 0.221, 6.079], [9.637, 5.73, 10.733], [5.388, 8.754, 9.99], [9.588, 9.929, 8.083], [7.615, 5.502, 12.521], [5.912, 0.866, 10.07], [9.297, 10.166, 12.211], [7.849, 1.303, 7.833], [10.303, 8.498, 8.132], [2.657, 5.803, 8.393], [1.481, 5.893, 9.502], [7.112, 9.356, 7.451], [8.732, 4.411, 6.245], [4.313, 8.902, 7.63], [8.168, 8.371, 5.218], [1.031, 1.775, 9.354], [4.022, 10.348, 11.596], [10.481, 8.034, 9.673], [4.19, 2.051, 7.769], [7.878, 3.098, 5.753], [4.374, 4.778, 18.255], [7.816, 5.636, 19.979], [5.99, 3.562, 17.626], [9.743, 0.563, 18.033], [0.73, 4.088, 23.782], [4.859, 0.386, 16.962], [4.232, 4.089, 23.782], [0.731, 9.338, 23.782], [9.483, 1.679, 21.772], [3.951, 0.428, 20.038], [9.016, 6.146, 17.557], [7.731, 9.337, 23.781], [7.613, 4.773, 18.122], [2.354, 7.043, 19.673], [4.027, 9.743, 18.507], [4.233, 9.337, 23.782], [0.726, 9.659, 18.547], [5.982, 9.654, 21.962], [5.98, 1.681, 21.772], [9.483, 9.654, 21.961], [2.38, 8.554, 18.092], [7.994, 0.567, 20.106], [9.531, 6.997, 19.632], [2.481, 8.187, 23.353], [4.228, 6.897, 23.72], [4.115, 5.622, 20.082], [9.482, 2.938, 23.354], [5.987, 9.065, 18.432], [4.232, 5.522, 22.252], [7.734, 4.088, 23.782], [7.734, 6.896, 23.722], [4.233, 1.647, 23.729], [7.9, 9.798, 18.669], [2.481, 4.406, 21.964], [7.48, 0.519, 17.048], [0.781, 0.44, 20.123], [9.483, 4.402, 21.96], [5.982, 2.937, 23.355], [9.483, 8.186, 23.353], [2.204, 10.161, 15.176], [0.732, 6.896, 23.726], [4.233, 0.275, 22.256], [2.476, 6.933, 21.768], [3.73, 2.902, 18.538], [0.733, 1.647, 23.728], [0.691, 5.818, 20.062], [8.843, 7.288, 15.841], [9.29, 0.527, 15.922], [2.484, 1.685, 21.774], [5.112, 10.043, 14.339], [9.631, 1.938, 19.656], [2.482, 2.939, 23.357], [2.696, 5.987, 17.846], [3.171, 2.616, 15.903], [2.405, 1.873, 19.653], [5.983, 4.405, 21.964], [5.983, 6.93, 21.77], [5.982, 7.362, 19.737], [4.129, 8.176, 19.871], [0.81, 2.979, 19.596], [7.806, 8.203, 19.996], [7.733, 0.272, 22.255], [0.731, 5.524, 22.252], [8.6, 3.218, 18.641], [2.692, 5.278, 14.296], [7.732, 1.646, 23.724], [0.733, 0.274, 22.255], [0.706, 8.28, 19.993], [7.734, 5.521, 22.253], [9.485, 6.93, 21.77], [5.982, 8.187, 23.352], [2.483, 9.658, 21.965], [6.292, 10.072, 15.722], [9.504, 8.541, 18.166], [9.796, 6.343, 14.212], [4.067, 7.908, 15.732], [1.99, 1.2, 16.034], [0.54, 1.719, 12.632], [5.53, 4.646, 13.77], [7.436, 5.935, 15.231], [1.014, 7.019, 11.904], [4.031, 3.711, 14.43], [5.95, 6.109, 18.179], [7.148, 8.468, 15.936], [6.884, 2.118, 13.896], [2.215, 0.646, 17.932], [1.4, 7.091, 15.226], [9.694, 9.163, 15.612], [2.989, 6.472, 15.977], [4.835, 2.244, 16.916], [3.476, 9.209, 14.423], [7.637, 0.572, 14.587], [0.889, 4.342, 12.626], [0.286, 1.714, 15.728], [0.955, 6.051, 13.518], [5.417, 2.374, 15.043]]}, "structure_after_r2SCAN": {"cell_angstrom": [10.5, 10.5, 29.0], "elements": "Si O Si O O O O O O Si O O O O Si Si O Si O Si O O O O Si O Si Si O O Si O O Si Si Si O O O Si O Si O O O Si Si Si Si O O O O O O O O O O O Si Si O O Si O O Si O O O O Hf O O O O O O O O O O O Hf Hf Hf O Hf O O O O O Hf Hf O O Hf O Hf O O O Hf O O O O Hf Hf O O Hf O O O O Hf Hf O O Hf Hf O O Hf O O Hf O O O Hf Hf O O O Hf O Hf O Hf O Nb O O O Ga O O O O Nb O O Ga O O O Nb Ga Ga O O O Nb O", "tags": "111010101100101011100001100001100000100110101101111001101110001000011100111121222112111212221112212122221211222122212111211211122111122112212222111111111111111111111111", "positions_angstrom": [[5.489, 10.044, 10.92], [-0.015, 0.836, 10.182], [2.846, 9.168, 11.544], [9.895, 1.526, 6.146], [3.01, 2.816, 12.964], [2.95, 8.216, 5.424], [3.2, 8.114, 12.722], [3.954, 6.67, 8.848], [7.983, 3.314, 14.179], [0.183, 0.327, 11.711], [7.539, 0.433, 5.377], [5.524, 9.154, 5.349], [2.826, 8.63, 10.003], [8.316, 4.594, 7.789], [8.09, 9.314, 11.443], [4.426, 3.384, 8.672], [1.412, 9.821, 11.823], [7.217, 4.431, 8.981], [1.806, 2.59, 10.53], [0.412, 2.685, 6.689], [1.203, 8.597, 7.335], [1.874, 0.763, 8.313], [1.94, 2.366, 6.272], [7.203, 5.76, 9.928], [8.13, 6.14, 11.2], [10.326, 4.081, 6.124], [7.068, 9.426, 5.819], [8.041, 10.284, 8.418], [0.317, 2.795, 8.318], [7.983, 9.827, 9.932], [1.586, 2.815, 12.143], [9.375, 7.399, 7.369], [2.1, 6.208, 6.918], [9.219, 7.242, 5.752], [4.06, 9.236, 6.078], [2.875, 1.327, 7.123], [4.256, 4.72, 16.015], [3.12, 4.274, 8.343], [8.546, 5.795, 5.427], [7.241, 4.738, 13.962], [6.644, 9.742, 12.028], [1.636, 7.568, 6.145], [8.225, 7.721, 11.544], [5.764, 4.244, 8.318], [7.34, 3.133, 9.984], [6.081, 2.305, 10.632], [8.265, 1.59, 6.254], [4.128, 8.248, 9.087], [0.395, 6.632, 10.397], [4.673, 3.039, 10.235], [6.205, 2.095, 12.188], [0.289, 7.352, 5.219], [3.415, 0.221, 6.079], [9.62, 5.69, 10.714], [5.39, 8.704, 9.988], [9.588, 9.929, 8.083], [7.64, 5.41, 12.538], [5.902, 0.81, 9.987], [9.315, 10.093, 12.18], [7.849, 1.303, 7.833], [10.303, 8.498, 8.132], [2.657, 5.803, 8.393], [1.471, 5.876, 9.488], [7.112, 9.356, 7.451], [8.732, 4.411, 6.245], [4.313, 8.902, 7.63], [8.168, 8.371, 5.218], [1.018, 1.753, 9.34], [4.027, 10.31, 11.57], [10.463, 8.013, 9.672], [4.19, 2.051, 7.769], [7.878, 3.098, 5.753], [4.395, 4.312, 18.087], [7.863, 5.107, 19.774], [6.013, 3.13, 17.424], [9.774, 0.077, 17.831], [0.76, 3.524, 23.558], [4.908, -0.03, 16.765], [4.262, 3.524, 23.558], [0.761, 8.773, 23.559], [9.513, 1.115, 21.549], [3.963, -0.122, 19.805], [9.147, 5.628, 17.432], [7.762, 8.772, 23.558], [7.667, 4.307, 17.888], [2.363, 6.54, 19.481], [4.058, 9.241, 18.248], [4.263, 8.772, 23.558], [0.757, 9.16, 18.249], [6.012, 9.09, 21.739], [6.01, 1.117, 21.549], [9.513, 9.089, 21.738], [2.406, 8.007, 17.772], [8.033, 0.021, 19.886], [9.561, 6.455, 19.4], [2.511, 7.622, 23.129], [4.258, 6.332, 23.496], [4.153, 5.123, 19.899], [9.513, 2.373, 23.131], [6.012, 8.615, 18.272], [4.262, 4.957, 22.028], [7.764, 3.523, 23.559], [7.764, 6.331, 23.499], [4.263, 1.083, 23.505], [7.926, 9.307, 18.415], [2.512, 3.842, 21.74], [7.498, 0.18, 16.902], [0.818, -0.113, 19.88], [9.513, 3.837, 21.736], [6.012, 2.372, 23.132], [9.513, 7.622, 23.13], [2.229, 9.938, 14.929], [0.762, 6.331, 23.502], [4.263, -0.29, 22.033], [2.506, 6.368, 21.545], [3.783, 2.421, 18.402], [0.763, 1.082, 23.504], [0.723, 5.298, 19.876], [8.974, 7.016, 15.832], [9.334, 0.264, 15.766], [2.514, 1.12, 21.55], [5.175, 9.73, 14.178], [9.648, 1.434, 19.448], [2.512, 2.374, 23.133], [2.665, 5.459, 17.735], [3.216, 2.333, 15.8], [2.434, 1.348, 19.454], [6.013, 3.84, 21.74], [6.013, 6.366, 21.547], [6.012, 6.897, 19.548], [4.13, 7.674, 19.614], [0.836, 2.444, 19.396], [7.875, 7.699, 19.734], [7.763, -0.293, 22.031], [0.762, 4.959, 22.029], [8.613, 2.72, 18.434], [2.724, 5.179, 14.249], [7.762, 1.081, 23.501], [0.764, -0.29, 22.032], [0.712, 7.773, 19.684], [7.764, 4.957, 22.029], [9.515, 6.365, 21.547], [6.012, 7.622, 23.128], [2.513, 9.094, 21.741], [6.385, 9.76, 15.525], [9.525, 8.011, 17.827], [9.824, 6.127, 14.146], [4.101, 7.678, 15.653], [2.018, 0.921, 15.873], [0.558, 1.634, 12.612], [5.596, 4.442, 13.744], [7.528, 5.618, 15.286], [0.999, 6.956, 11.887], [4.08, 3.53, 14.388], [5.988, 5.641, 18.019], [7.243, 8.159, 15.819], [6.922, 1.912, 13.794], [2.254, 0.161, 17.704], [1.364, 6.883, 15.252], [9.774, 8.923, 15.449], [2.968, 6.278, 15.971], [4.866, 1.816, 16.753], [3.534, 8.944, 14.303], [7.675, 0.344, 14.441], [0.902, 4.243, 12.562], [0.319, 1.471, 15.66], [0.993, 5.921, 13.455], [5.436, 2.113, 14.902]]}, "run_times": ["melt and quench of 2 cells with the learned potential PET-MAD, 64 runs (168 atoms): 3,096 to 5,842 s each on 4 vCPUs (AMD EPYC, Intel Xeon).", "r²SCAN relaxation, 127 runs (168 atoms): 116 to 860 s each on 16 vCPUs (AMD EPYC, Intel Xeon).", "HSE06 single point, 4 runs (168 atoms): 423 to 811 s each on 16 vCPUs (AMD EPYC, Intel Xeon)."]}